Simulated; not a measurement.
{"formula": "SrPd4Si4", "space_group": "I4/m", "property": "relaxed structure and formation energy", "method": {"name": "r²SCAN", "program": "dft", "known_error": "On alloys and other crystals with few anions or none in our tests, it missed measured formation enthalpies by 0.05 eV per atom and volumes by 1.5% on average. Its competing phases and elements may have used one too. Put on one zero, their energies agreed within 0.13 meV per atom in nine of ten, but about one magnetic run in fifty ended in another state."}, "notes": ["A learned potential took the relaxation's first steps, and DFT finished it. No distortion of lower symmetry was looked for, except any that an order of spins or orbitals brings, so the crystal may be unstable against one.", "The hull is built from a list of measured and predicted phases of these elements, in the same method. Most of those were relaxed by a learned potential and then loosely by DFT, which in a few left the potential's cell as it was.", "In our tests the cohesive energies of 22 transition metals missed by 0.4 eV per atom on average, and a compound carries its elements' errors in proportion.", "The states at the Fermi level are averaged over about 0.1 eV.", "Our list of phases has no other structure of this formula, so none was compared."], "structure": {"cell": {"a": 8.35, "c": 4.597}, "sites": [["Sr", "2a", 0, 0, 0], ["Pd", "8h", 0.19, 0.3331, 0], ["Si", "8h", 0.1119, 0.6134, 0]], "relaxed_in": "r²SCAN", "before_relaxation": {"source": "a calculated one from the Alexandria database", "space_group": "I4/m", "cell": {"a": 8.397, "c": 4.641}, "sites": [["Sr", "2a", 0, 0, 0], ["Pd", "8h", 0.191, 0.3343, 0], ["Si", "8h", 0.1112, 0.6146, 0]]}}, "values": {"formation_energy_eV_per_atom": -0.651, "energy_above_hull_meV_per_atom": 14, "cohesive_energy_eV_per_atom": 4.75, "band_gap_eV": 0.0, "states_at_fermi_level_per_eV_per_atom": 0.14, "unenhanced_sommerfeld_coefficient_mJ_per_K2_per_mol_of_atoms": 0.33, "density_g_per_cm3": 6.48, "volume_Å3_per_atom": 17.81, "magnetic_order": "none", "dimensions_of_bonding": 3, "is_polar": false, "nearest_neighbours_Å": {"Pd–Si": 2.43, "Sr–Pd": 3.2}, "neighbours": {"Sr": "12 Pd (4 at 3.20 and 8 at 3.73 Å) and 4 Si at 3.36 Å", "Pd": "5 Si (3 at 2.43, 1 at 2.47 and 1 at 2.56 Å), 2 Pd at 2.87 Å and 3 Sr (1 at 3.20 and 2 at 3.73 Å)", "Si": "5 Pd (3 at 2.43, 1 at 2.47 and 1 at 2.56 Å), 5 Si (1 at 2.66 and 4 at 2.97 Å) and 1 Sr at 3.36 Å"}, "lowest_mixture_of_other_formulas": [{"formula": "SrPd6Si6", "space_group": "Ibam", "share_of_atoms": 0.722, "formation_energy_eV_per_atom": -0.627, "structure_is_from": "the Materials Project"}, {"formula": "SrPd2Si2", "space_group": "I4/mmm", "share_of_atoms": 0.278, "formation_energy_eV_per_atom": -0.763, "structure_is_from": "the Materials Project"}], "energy_above_that_mixture_meV_per_atom": 14}, "notes_on_the_results": {"notes": ["The formation energy is relative to fcc Sr (ferromagnetic in r²SCAN, unlike the real metal; the moments lower it by about 8 meV per atom), fcc Pd (ferromagnetic in r²SCAN, unlike the real metal; the moments lower it by about 10 meV per atom) and diamond Si.", "The relaxed crystal is itself among the listed phases, one from Alexandria.", "No lower state came from starting with parallel spins.", "Its electrons could fill whole bands, but these overlap the next by at least 0.94 eV."]}, "run_times": {"relaxation_and_ground_state": ["The learned potential PET-MAD, first guess at the structure, which DFT may not use (9 atoms): 20 s on 4 vCPUs (AMD EPYC).", "r²SCAN single point, 5 runs (9 atoms): from 7 s (256 k-points, spin-polarised, light settings) to 19 s (648 k-points) on 4 vCPUs, summing to 65 s.", "r²SCAN relaxation (9 atoms, 256 k-points, 5 steps): 16 s on 4 vCPUs (Intel Xeon).", "r²SCAN single point with band energies (9 atoms, 320 k-points, bands at 194 k-points): 16 s on 4 vCPUs (Intel Xeon 6975P-C).", "Together these used 7.8 vCPU-minutes."]}}